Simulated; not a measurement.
{"conductor": "Al2Sc (C15)", "space_group": "Fd-3m (227)", "shape": "a free-standing (111) film with both faces ending in Al that, as cut, lies 1.64 Å above the next layer, of Sc", "atoms_in_the_bare_cut's_repeat": "Al11Sc4", "nominal_thickness_nm_at_r²SCAN's_lattice": 1.09, "series": ["The (111) films of Al2Sc (C15) with both faces ending in Al that, as cut, lies 1.64 Å above the next layer, of Sc", "Conductors' bare films of about 1.15 nm in thickness"], "about": "The ballistic conductance counts the channels that are open along the current, with the atoms at rest. It's the most that this perfect periodic structure could pass, with ideal contacts, and isn't a resistivity: a real line conducts far less once it's longer than a mean free path, and roughness can scatter its surface's states most.", "method": "Plane-wave PAW DFT in VASP, in r²SCAN, PBEsol and RPBE, at 450 eV, with the datasets Al and Sc_sv, about 15 Å of vacuum and no dipole correction. The structure is r²SCAN's, and in PBEsol and RPBE it's scaled evenly to that method's own bulk volume, without being relaxed again. The self-consistent run, which gives the work function, has a Gaussian smearing of 0.06 eV, and k-points that span 60 Å or more. In its fixed potential we took the bands and their slopes at 385 k-points in r²SCAN, on a mesh that is 3 times as fine near the Fermi level. Our own script then continued each level linearly across its cell of that mesh, found the chemical potential at 300 K, and averaged the number of open channels over the electrons' energies. The bulk's values are calculated likewise, along the same direction. The nominal thickness is that of a layer that holds the conductor's atoms at the bulk's mean volume for an atom. The excess energy is at 0 K, over as much of the bulk crystal as its atoms make, with the rest as Al metal. That is a lower bound, as the conductor may form a richer compound before it can stand beside that element. 1 fΩ m² is 10⁻¹⁵ Ω m², and one quantum is 77.5 µS.", "structure_found_by": "It's a flat cut through the crystal. It keeps r²SCAN's bulk lattice along its plane, in the shortest repeat. PBEsol relaxed all its atoms, both as cut and from a shaken start with no symmetry. The shaken one ended no lower, to within 6 meV, so r²SCAN then relaxed the other. Longer repeats and other packings weren't searched, so it needn't be the lowest form, and a real film might reconstruct or break up. r²SCAN's relaxation has 0.1 eV of smearing, and k-points that span 40 Å or more. With those it also tried a start with parallel moments and one with mixed signs. No moment of 0.1 μB stayed that lowers the cell by 3 meV, so the final runs start with no spin.", "tests": "Our sums gave free electrons' exact conductance within 1% in one, two and three dimensions, but they can miscount at a node or a small gap, usually upwards, unless the mesh there is very fine. Several metals' bulk conductances are within about 1% of those that a second code, our DFT code, gave by another method, and CoSi's and CuAl2's within 3%. A finer mesh moved most tested bulks' by at most about 1%. In seven films, of Cu, Ru, Mo, NiAl, MoP, CoSi and NbAs, a cutoff of 600 eV, 5 Å more vacuum, denser k-points or a finer mesh for the bands moved r²SCAN's conductance by at most 1.1%, its excess energy by 0.4% and its work function by 0.03 eV (0.7%). ", "lab_check": "The conductance hasn't been checked against measurements. The work functions missed our check, on 24 clean faces of ten elements, in films of 1.5 nm or more, against Derry, Kern and Worth's recommended values (as arXiv:1902.07811 quotes them). On average r²SCAN's were 0.28 eV (5.9%) off, PBEsol's 0.20 eV (4.2%) and RPBE's 0.41 eV (8.7%), mostly too low, where our mark was 5%. Their changes between faces were 38 to 43% off, against a mark of 35%, though about 89% had the right sign.", "results": {"r²SCAN": {"ballistic_conductance_along": {"[10-1]": {"in_quanta_of_2e2_over_h_per_nm_of_width": 7.64, "per_area_of_the_cross_section_per_fOhm_m2": 0.543, "the_bulk's_per_fOhm_m2": 0.544, "over_the_bulk's": 0.997, "quanta_with_the_chemical_potential_shifted_by_eV": {"-0.2": 8.12, "-0.1": 7.53, "+0.1": 6.68, "+0.2": 5.18}, "conductivity_over_the_bulk's_if_all_states_had_one_lifetime": 0.963}, "[1-21]": {"in_quanta_of_2e2_over_h_per_nm_of_width": 7.6, "per_area_of_the_cross_section_per_fOhm_m2": 0.54, "the_bulk's_per_fOhm_m2": 0.547, "over_the_bulk's": 0.986, "quanta_with_the_chemical_potential_shifted_by_eV": {"-0.2": 7.85, "-0.1": 7.47, "+0.1": 6.58, "+0.2": 5.11}, "conductivity_over_the_bulk's_if_all_states_had_one_lifetime": 0.963}}, "density_of_states_at_the_chemical_potential_per_eV_and_atom_of_the_conductor": 0.549, "the_bulk's_density_of_states": 0.564, "work_function_eV": 4.36, "excess_energy_eV_per_atom": 0.199, "excess_energy_per_nominal_surface_J_m2": 0.97}, "PBEsol": {"lengths_scaled_by": 0.9965, "ballistic_conductance_along": {"[10-1]": {"in_quanta_of_2e2_over_h_per_nm_of_width": 7.55, "per_area_of_the_cross_section_per_fOhm_m2": 0.538, "the_bulk's_per_fOhm_m2": 0.545, "over_the_bulk's": 0.987, "quanta_with_the_chemical_potential_shifted_by_eV": {"-0.2": 8.56, "-0.1": 7.73, "+0.1": 6.51, "+0.2": 4.94}, "conductivity_over_the_bulk's_if_all_states_had_one_lifetime": 0.952}, "[1-21]": {"in_quanta_of_2e2_over_h_per_nm_of_width": 7.5, "per_area_of_the_cross_section_per_fOhm_m2": 0.535, "the_bulk's_per_fOhm_m2": 0.547, "over_the_bulk's": 0.978, "quanta_with_the_chemical_potential_shifted_by_eV": {"-0.2": 8.24, "-0.1": 7.63, "+0.1": 6.39, "+0.2": 4.87}, "conductivity_over_the_bulk's_if_all_states_had_one_lifetime": 0.952}}, "density_of_states_at_the_chemical_potential_per_eV_and_atom_of_the_conductor": 0.602, "the_bulk's_density_of_states": 0.627, "work_function_eV": 4.35, "excess_energy_eV_per_atom": 0.216, "excess_energy_per_nominal_surface_J_m2": 1.06}, "RPBE": {"lengths_scaled_by": 1.0119, "ballistic_conductance_along": {"[10-1]": {"in_quanta_of_2e2_over_h_per_nm_of_width": 7.43, "per_area_of_the_cross_section_per_fOhm_m2": 0.522, "the_bulk's_per_fOhm_m2": 0.533, "over_the_bulk's": 0.979, "quanta_with_the_chemical_potential_shifted_by_eV": {"-0.2": 8.49, "-0.1": 7.54, "+0.1": 6.42, "+0.2": 4.91}, "conductivity_over_the_bulk's_if_all_states_had_one_lifetime": 0.953}, "[1-21]": {"in_quanta_of_2e2_over_h_per_nm_of_width": 7.39, "per_area_of_the_cross_section_per_fOhm_m2": 0.519, "the_bulk's_per_fOhm_m2": 0.536, "over_the_bulk's": 0.968, "quanta_with_the_chemical_potential_shifted_by_eV": {"-0.2": 8.19, "-0.1": 7.46, "+0.1": 6.31, "+0.2": 4.85}, "conductivity_over_the_bulk's_if_all_states_had_one_lifetime": 0.953}}, "density_of_states_at_the_chemical_potential_per_eV_and_atom_of_the_conductor": 0.598, "the_bulk's_density_of_states": 0.631, "work_function_eV": 4.22, "excess_energy_eV_per_atom": 0.171, "excess_energy_per_nominal_surface_J_m2": 0.81}}, "agreement_on_the_conductance_per_area": {"[10-1]": {"range_across_methods_as_percent_of_their_mean": 4, "it_is": "within 3% of the bulk's in at least one method"}, "[1-21]": {"range_across_methods_as_percent_of_their_mean": 4, "it_is": "within 3% of the bulk's in at least one method"}}, "inside_the_film": {"about": "In r²SCAN. The shares of the conductance along [10-1] weigh each state by its projections on the atoms' spheres, which favour d orbitals.", "layers": 9, "spacings_of_the_top_layers_in_the_bulk_and_here_A": [[1.636, 1.425], [0.545, 0.713], [0.545, 0.619]], "percent_of_the_conductance_by_layer_from_the_top": [["Al3", 7.3], ["Sc", 17.7], ["Al", 1.9], ["Sc", 20.9], ["Al3", 4.5], ["Sc", 20.9], ["Al", 1.9], ["Sc", 17.7], ["Al3", 7.3]]}, "structure_in_r²SCAN": {"repeat_A": [[5.3436, 0.0, 0.0], [2.6718, 4.6277, 0.0]], "currents'_directions": {"[10-1]": [1.0, 0.0, 0.0], "[1-21]": [0.0, -1.0, 0.0]}, "atoms_A": [["Al", 1.355, 3.867, 7.521], ["Al", 0.0, 1.521, 7.521], ["Al", 3.989, 3.867, 7.521], ["Sc", 2.672, 1.543, 8.946], ["Al", 0.0, 3.085, 9.66], ["Sc", 2.672, 4.628, 10.279], ["Al", 4.008, 2.314, 11.85], ["Al", 5.344, 4.628, 11.85], ["Al", 1.336, 2.314, 11.85], ["Sc", 2.672, 4.628, 13.421], ["Al", 2.672, 1.543, 14.04], ["Sc", 0.0, 3.085, 14.754], ["Al", 1.317, 0.76, 16.179], ["Al", 2.672, 3.107, 16.179], ["Al", -1.317, 0.76, 16.179]]}, "run_times": ["r²SCAN relaxation of a bulk crystal, in VASP, 4 runs (1 to 6 atoms): 12 to 64 s each on 16 vCPUs (AMD EPYC, Intel Xeon).", "r²SCAN bands of a bulk crystal, in VASP (6 atoms): 195 s on 32 vCPUs (AMD EPYC).", "PBEsol relaxation of a bulk crystal, in VASP, 4 runs (1 to 6 atoms): 6 to 39 s each on 16 vCPUs (AMD EPYC, Intel Xeon).", "PBEsol bands of a bulk crystal, in VASP (6 atoms): 81 s on 32 vCPUs (AMD EPYC).", "RPBE relaxation of a bulk crystal, in VASP, 4 runs (1 to 6 atoms): 6 to 61 s each on 16 vCPUs (AMD EPYC, Intel Xeon).", "RPBE bands of a bulk crystal, in VASP (6 atoms): 93 s on 32 vCPUs (AMD EPYC).", "PBEsol relaxation of a film, in VASP, 2 runs (15 atoms): 132 to 465 s each on 16 vCPUs (AMD EPYC, Intel Xeon).", "r²SCAN relaxation of a film, in VASP (15 atoms): 507 s on 16 vCPUs (AMD EPYC).", "r²SCAN single point of a film, in VASP, 2 runs (15 atoms): 445 to 685 s each on 16 vCPUs (AMD EPYC, Intel Xeon).", "r²SCAN bands of a film, in VASP (15 atoms): 13,105 s on 16 vCPUs (Intel Xeon).", "r²SCAN single point of a bulk crystal, in VASP, 2 runs (1 to 6 atoms): 20 to 245 s each on 16 vCPUs (AMD EPYC, Intel Xeon).", "PBEsol bands of a film, in VASP (15 atoms): 2,533 s on 16 vCPUs (Intel Xeon).", "PBEsol single point of a bulk crystal, in VASP, 2 runs (1 to 6 atoms): 5 to 55 s each on 16 vCPUs (AMD EPYC, Intel Xeon).", "RPBE bands of a film, in VASP (15 atoms): 2,531 s on 16 vCPUs (Intel Xeon).", "RPBE single point of a bulk crystal, in VASP, 2 runs (1 to 6 atoms): 37 to 92 s each on 16 vCPUs (AMD EPYC)."]}